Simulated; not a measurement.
{"formula": "RbEuBeF6", "space_group": "P2_1/m", "property": "relaxed structure and formation energy", "method": {"name": "r²SCAN", "program": "dft", "known_error": "On oxides and halides in our tests, it missed measured formation enthalpies by 0.07 eV per atom and volumes by 1% on average. Its competing phases and elements may have used any of our builds. Put on one zero, their energies agreed within 0.13 meV per atom in nine of ten, but about one magnetic run in fifty ended in another state."}, "notes": ["A learned potential took the relaxation's first steps, and DFT finished it. No distortion of lower symmetry was looked for, except any that an order of spins or orbitals brings, so the crystal may be unstable against one.", "The hull is built from a list of measured and predicted phases of these elements, in the same method. Most of those were relaxed by a learned potential and then loosely by DFT, which in a few left the potential's cell as it was.", "A label such as F1 counts that element's sites, in the structure's order.", "Our list of phases has no other structure of this formula, so none was compared.", "r²SCAN puts Eu's filled 4f levels too high, which narrows the gap of a compound of divalent Eu or closes it, and its volume can be 5% too small. It also binds trivalent Eu too weakly, by about 0.6 eV for each Eu atom beyond its usual error, in our test against measurement.", "Beside the open 4f shell of trivalent Ce, Eu or Yb, the gap in r²SCAN usually opens at the 4f levels, and was 4 to 8 times too narrow in our tests on five oxides.", "r²SCAN can choose the wrong magnetic order, or give one to a crystal that really has none."], "caution": "Some of these results are doubtful; see the notes after them.", "structure": {"cell": {"a": 6.481, "b": 5.94, "c": 7.253, "beta": 113.29}, "sites": [["Rb", "2e", 0.0807, 0.25, 0.218], ["Eu", "2e", 0.3898, 0.25, 0.8191], ["Be", "2e", 0.7683, 0.25, 0.5349], ["F", "2e", 0.5644, 0.25, 0.5926], ["F", "2e", 0.9883, 0.25, 0.7286], ["F", "4f", 0.2351, 0.5395, 0.593], ["F", "4f", 0.3185, 0.5021, 0.0306]], "relaxed_in": "r²SCAN", "before_relaxation": {"source": "a guess, made by putting other elements into another crystal's structure, and relaxing or resizing it with learned potentials", "space_group": "P2_1/m", "cell": {"a": 6.512, "b": 5.906, "c": 7.266, "beta": 113.53}, "sites": [["Rb", "2e", 0.0818, 0.25, 0.2144], ["Eu", "2e", 0.3892, 0.25, 0.8183], ["Be", "2e", 0.7691, 0.25, 0.5369], ["F", "2e", 0.5655, 0.25, 0.594], ["F", "2e", 0.989, 0.25, 0.7317], ["F", "4f", 0.2338, 0.538, 0.5913], ["F", "4f", 0.3195, 0.5027, 0.0311]]}}, "values": {"formation_energy_eV_per_atom": -3.67, "energy_above_hull_meV_per_atom": 0, "cohesive_energy_eV_per_atom": 5.0, "band_gap_eV": 1.02, "gap_is_direct": true, "least_direct_gap_eV": 1.02, "density_g_per_cm3": 4.67, "volume_Å3_per_atom": 14.25, "magnetic_order": "antiferromagnetic", "kind_of_order_is_decided_in_this_method": false, "net_moment_μB_per_formula_unit": 0.0, "dimensions_of_bonding": 3, "is_polar": false, "nearest_neighbours_Å": {"Be–F": 1.54, "Eu–F": 2.3, "Rb–F": 2.85}, "neighbours": {"Rb": "12 F at 2.85 to 3.36 Å [2 more F at 3.67 Å]", "Eu": "8 F at 2.30 to 2.42 Å", "Be": "4 F (1 at 1.54, 2 at 1.55 and 1 at 1.56 Å) [BeF₄ tetrahedron]", "F1": "1 Be at 1.54 Å, 1 Eu at 2.33 Å and 1 Rb at 3.24 Å", "F2": "1 Be at 1.56 Å, 1 Eu at 2.42 Å and 3 Rb (2 at 3.05 and 1 at 3.36 Å)", "F3": "1 Be at 1.55 Å, 1 Eu at 2.31 Å and 2 Rb at 3.03 and 3.14 Å", "F4": "2 Eu at 2.30 and 2.32 Å (113° apart) and 2 Rb at 2.85 and 2.90 Å"}, "shortest_distances_of_other_pairs_Å": {"Rb–Be": 3.41, "Eu–Be": 3.73, "Eu–Eu": 3.85}, "lowest_mixture_of_other_formulas": [{"formula": "RbBeF3", "space_group": "Pnma", "share_of_atoms": 0.556, "formation_energy_eV_per_atom": -3.378, "structure_is_by_analogy": true}, {"formula": "EuF3", "space_group": "P6_3cm", "share_of_atoms": 0.444, "formation_energy_eV_per_atom": -3.995, "structure_is_by_analogy": true}], "energy_above_that_mixture_meV_per_atom": -18}, "notes_on_the_results": {"notes": ["The lowest orders that were compared lie within 1 meV per magnetic atom of each other, so in this method the crystal would order only below about 10 K, if at all, unless other pairs of spins couple more strongly.", "Through its 8 F, Eu shares edges with 2 Eu, and corners with 4 Be. Through its 4 F, Be shares corners with 4 Eu. That count leaves out Rb.", "The formation energy is relative to bcc Rb, distorted bcc Eu (antiferromagnetic in r²SCAN), hcp Be and F₂ molecules.", "The EuF₃ in the mixture lies 3 meV per atom below a measured form, which is in space group Pnma (COD 1532444).", "The relaxed crystal is itself among the listed phases, one built by analogy with a form of RbYBeF₆.", "Its Eu has a moment of about 6 μB, which marks it as trivalent, or nearly so. The real trivalent ion has no moment in its ground state, since its orbital moment, which is left out here, cancels its spin. r²SCAN also puts its one empty majority-spin 4f level at or just above the Fermi level, which closes any real gap or makes it far too narrow.", "The magnetic order is undecided, since the lowest states are too close to rank with confidence.", "The gap depends on the order: in r²SCAN and on the same k-points, another state, with a net moment of 6.0 μB per formula unit, has a gap that is 0.06 eV narrower.", "The band gap is direct, at the zone-boundary point k = (0.5, 0.5, 0). Here k is in the reciprocal axes of the conventional cell."]}, "run_times": {"relaxation_and_ground_state": ["The learned potential PET-OMat, first guess at the structure, which DFT may not use (18 atoms): 22 s on 4 vCPUs (Intel Xeon).", "r²SCAN single point (18 atoms, 36 k-points, spin-polarised): 26 s on 4 vCPUs (Intel Xeon).", "r²SCAN single point, 19 runs (spin-polarised): from 8 s (18 atoms, 72 k-points, light settings) to 38 s (18 atoms, 192 k-points) on 16 vCPUs (Intel Xeon), summing to 5.8 min.", "r²SCAN relaxation (18 atoms, 72 k-points, spin-polarised, 6 steps): 17 s on 16 vCPUs (Intel Xeon).", "r²SCAN single point with band energies, 2 runs (18 atoms, 150 k-points, spin-polarised): 40 s (bands at 41 k-points) and 50 s (bands at 106 k-points) on 16 vCPUs (Intel Xeon).", "Together these used 2.1 vCPU-hours."]}}